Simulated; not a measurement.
{"formula": "Y3Sc4", "space_group": "C2/m", "property": "orbital make-up of the electronic states", "method": {"name": "r²SCAN, with Löwdin's projections of the states", "program": "our DFT code", "known_error": "In our tests on 61 crystals, our DFT code and VASP agreed within 0.05 eV on a centre and 1 point on a share nine times in ten, but another choice of orbitals often changes a share by 10 to 60% of itself, and typically moves a centre by 0.1 eV, or by 0.3 for an early metal's d and 0.7 for a metal's p."}, "notes": ["Our DFT code projects the states on free atoms' orbitals, made orthogonal by Löwdin's method, and our own script averages over energy, so counts and shares are approximate.", "A shell's centre is the mean energy of the middle 80% of its filled states, over all its element's atoms, and its marks are the means around their 10% and 90% points. Its count includes its share of the bonds, so a formally empty shell has one too.", "Energies are from the Fermi level, and states are counted down to −17 eV. A shell may have gaps between its marks, so its centre is a mean and needn't be a level. Weight in a distant band can pull a mark far out, and the centre too.", "Densities of states are of both spins, and are converged to about 5%, except beside narrow peaks and in dips. Those at the Fermi level are averaged over about 0.1 eV, so beside a steep edge they take in its tail.", "The rest of the states lies in shells that aren't named, such as most elements' outer s, or in no orbital, as between the atoms. Most metals' empty p shells aren't projected on, so their neighbours' counts and shares take in part of that weight.", "The d shells of Y and Sc are wide enough to take in part of the neighbours' states, so their weight in the filled states and at the Fermi level can be too high.", "The remaining notes are on the crystal's structure and ground state.", "r²SCAN can give a metal moments that are too large, or that the real one lacks, and can choose the wrong order."], "caution": "The crystal's structure or ground state is in some doubt; see the notes after the results.", "values": {"filled_shells": {"Y 4d": {"electrons_per_atom": 2.3, "centre_eV": -1.0, "lower_mark_eV": -2.2, "upper_mark_eV": -0.2}, "Sc 3d": {"electrons_per_atom": 1.7, "centre_eV": -0.83, "lower_mark_eV": -1.9, "upper_mark_eV": -0.2}}, "states_at_the_fermi_level_per_eV_per_atom": 1.07, "mean_states_per_eV_per_atom_in_ranges_from_the_fermi_level": {"−1.5 to 0 eV": 1.19, "−0.3 to 0 eV": 1.28, "0 to 0.3 eV": 1.36, "0 to 1.5 eV": 1.65}, "shares_at_the_fermi_level_percent": {"Sc 3d": 50, "Y 4d": 36, "the rest": 14}, "states_at_the_fermi_level_per_eV_per_atom_of_its_element": {"Y 4d": 0.9, "Sc 3d": 0.94}}, "structure": {"cell": {"a": 10.766, "b": 4.965, "c": 7.604, "beta": 98.13}, "sites": [["Y", "2a", 0, 0, 0], ["Y", "4i", 0.4237, 0, 0.2856], ["Sc", "4i", 0.1465, 0, 0.4408], ["Sc", "4i", 0.2861, 0, 0.8504]], "relaxed_in": "r²SCAN", "starting_structure": "a calculated one from the Alexandria database"}, "ground_state": {"method": "r²SCAN", "program": "our DFT code", "energy_above_hull_meV_per_atom": 104, "magnetic_order": "ferrimagnetic", "kind_of_order_is_decided_in_this_method": false}, "notes_on_the_results": {"notes": ["Within 1.5 eV of the Fermi level the density of states, per eV and atom and averaged over about 0.1 eV, is highest (2.16) at +0.95 eV. Within 1.5 eV of the Fermi level it is lowest (0.90) at −1.20 eV.", "The remaining notes are on the crystal's structure and ground state.", "The magnetic order is undecided, since the lowest states are too close to rank with confidence."]}, "run_times": {"this_property": ["Our DFT code, r²SCAN single point with density of states, 2 runs (7 atoms, 320 k-points, 2,025-point k-mesh for the density of states, spin-polarised): 55 s to 3.0 min each on 16 vCPUs."]}}